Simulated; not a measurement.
{"formula": "CuBr", "space_group": "F-43m", "property": "the elastic constants, and the bulk, shear and Young's moduli, in a hybrid", "method": {"name": "small strains in a hybrid, starting from the crystal as relaxed in B3LYP", "program": "dft", "run_in": "B3LYP", "as_run": ["The DFT code strained the relaxed crystal in B3LYP. Its stresses are corrected for a coarse k-mesh by runs of r²SCAN."], "in_general": "The crystal is strained slightly along each independent direction, in the hybrid that relaxed it and its own magnetic order. Each cell's atoms are relaxed on a coarse k-mesh, and r²SCAN's change of stress on a fine one corrects for that, except in a magnetic or correlated insulator, or where a strain nearly closes r²SCAN's gap. The moduli are Hill's means at 0 K. The DFT code relaxes the crystal and each strained cell's atoms, and gives the stresses. Our own scripts combine them and fit the constants."}, "notes": ["The DFT code strained the relaxed crystal in B3LYP. Its stresses are corrected for a coarse k-mesh by runs of r²SCAN."], "values": {"bulk_modulus_in_GPa": 36, "shear_modulus_in_GPa": 12, "Young's_modulus_in_GPa": 33}, "structure": {"cell": {"a": 5.844}, "sites": [["Cu", "4a", 0, 0, 0], ["Br", "4c", 0.25, 0.25, 0.25]], "relaxed_in": "B3LYP", "starting_structure": "a measured one from the Crystallography Open Database"}, "notes_on_the_results": {"notes": ["Elastic constants in GPa (atoms relaxed under strains of about 1%): C₁₁ = 45.1, C₁₂ = 31.2, C₄₄ = 18.2.", "A polycrystal, by Hill's mean: bulk modulus 35.8 GPa, shear modulus 12.4 GPa, Young's modulus 33.3 GPa, Poisson's ratio 0.34.", "Held at the hybrid's lattice and not its own, and with its atoms relaxed, r²SCAN gives a bulk modulus of 28.9 GPa and a shear modulus of 13.2 GPa."]}, "run_times": {"this_calculation": ["r²SCAN relaxation in a fixed cell for the elastic constants, 3 runs (2 atoms, 1,024 k-points): from 3 s (1 step) to 22 s (3 steps) on 4 vCPUs, summing to 46 s.", "B3LYP relaxation in a fixed cell for the elastic constants, 2 runs (2 atoms, 6×6×6 k-mesh, 3 steps): 19 to 44 s each on 16 vCPUs (AMD EPYC).", "r²SCAN single point for the elastic constants, 4 runs (2 atoms): from 2 s (6×6×6 k-mesh) to 15 s (1,024 k-points) on 4 vCPUs, summing to 22 s.", "Together these used 21 vCPU-minutes."]}}